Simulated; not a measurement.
{"formula": "SrNiPdBi2", "space_group": "P2_1/m", "property": "band gap", "method": {"name": "HSE06, without phonons or spin–orbit coupling, but for the values that name the coupling", "program": "dft", "known_error": "In our tests HSE06 closed several narrow gaps, of up to 0.3 eV, and an optical one of 0.75 eV. A zero can also be false where the real crystal has a lower symmetry."}, "values": {"band_gap_eV": 0.0, "band_gap_with_spin_orbit_eV": 0.0}, "structure": {"cell": {"a": 4.822, "b": 4.771, "c": 10.377, "beta": 91.15}, "sites": [["Sr", "2e", 0.2434, 0.25, 0.2388], ["Ni", "2e", 0.2521, 0.25, 0.6141], ["Pd", "2e", 0.7887, 0.25, 0.9998], ["Bi", "2e", 0.2738, 0.25, 0.863], ["Bi", "2e", 0.7491, 0.25, 0.5003]], "relaxed_in": "r²SCAN", "starting_structure": "a calculated one, made by putting other elements into a structure from the Materials Project or the Crystallography Open Database and relaxing it with the learned potential PET-OMat"}, "ground_state": {"method": "r²SCAN", "program": "dft", "energy_above_hull_meV_per_atom": 45, "band_gap_eV": 0.0, "band_gap_with_spin_orbit_eV": 0.0, "magnetic_order": "none"}, "notes_on_the_results": {"notes": ["When HSE06 is made self-consistent with spin–orbit coupling, there is still no gap."]}, "run_times": {"this_property": ["HSE06 single point with band energies (10 atoms, 64 k-points, bands at 6 k-points): 2.8 min on 16 vCPUs (AMD EPYC).", "r²SCAN+SOC single point with band energies (10 atoms, 120 k-points, with a search for the band edges over many further k-points): 31 s on 16 vCPUs (AMD EPYC).", "HSE06+SOC single point with band energies (10 atoms, 64 k-points, bands at 3 k-points): 3.6 min on 32 vCPUs (AMD EPYC).", "Together these used 2.8 vCPU-hours."]}}